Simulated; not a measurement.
{"formula": "NaTl2CuF8", "space_group": "P-1", "property": "plasma frequency and Fermi velocity", "method": {"name": "r²SCAN+U (U = 3 eV on Cu)", "program": "The DFT code and BoltzTraP2 26.3.1", "known_error": "In our tests on 28 metals, its plasma frequencies missed the measured ones by 13% in the median and were mostly too high, most of all in the magnets Fe and FeSn, at 1.7 and 2.6 times the measured."}, "notes": ["BoltzTraP2 interpolated the bands from 16836 irreducible k-points. The sums over the Fermi surface are at 300 K, without spin–orbit coupling. The plasma frequency is Drude's, unscreened. All electrons are taken to have one mean free path λ, which isn't calculated. Correlations that make electrons heavier are left out.", "These figures depend on the U, and this method can leave a real Mott insulator metallic.", "These are the figures of the magnetic order that is given, and can change much with that order.", "The remaining notes are on the crystal's structure and ground state.", "r²SCAN+U can choose the wrong magnetic order, or give one to a crystal that really has none."], "caution": "The crystal's structure or ground state is in some doubt; see the notes after the results.", "structure": {"cell": {"a": 4.142, "b": 5.371, "c": 7.465, "alpha": 86.72, "beta": 88.73, "gamma": 86.77}, "sites": [["Na", "1a", 0, 0, 0], ["Tl", "2i", 0.4343, 0.4931, 0.2485], ["Cu", "1b", 0, 0, 0.5], ["F", "2i", 0.0807, 0.3357, 0.7516], ["F", "2i", 0.1175, 0.1507, 0.2775], ["F", "2i", 0.3681, 0.7523, 0.4977], ["F", "2i", 0.4302, 0.7406, 0.9867]], "relaxed_in": "r²SCAN+U (U = 3 eV on Cu)", "starting_structure": "a calculated one from the Alexandria database"}, "values": {"plasma_frequency_eV": 1.66, "rms_fermi_velocity_1e5_m_per_s": 3.63, "resistivity_times_mean_free_path_1e-16_ohm_m2": 69.4, "lowest_plasma_frequency_eV": 0.69, "highest_plasma_frequency_eV": 2.18, "resistivity_times_mean_free_path_along_best_axis_1e-16_ohm_m2": 40.9, "resistivity_times_mean_free_path_along_worst_axis_1e-16_ohm_m2": 329}, "ground_state": {"method": "r²SCAN+U", "program": "dft", "energy_above_hull_meV_per_atom": 72, "magnetic_order": "antiferromagnetic"}, "notes_on_the_results": {"notes": ["The plasma frequency is 2.18 eV at 2° from [101], 1.73 at 31° from the normal to the bc plane and 0.69 at 11° from b, with a root mean square of 1.66. On their own k-mesh, these sums have 0.11 states per eV and atom at the Fermi level.", "The resistivity times λ is 40.9 × 10⁻¹⁶ Ω m² at 3° from [101], 63.7 at 28° from the normal to the bc plane and 329 at 10° from b, with a harmonic mean of 69.4.", "The remaining notes are on the crystal's structure and ground state.", "The ground state's Fermi level lies about 1.4 eV above a gap of about 1.6 eV, with 2 electrons between them for every 24 atoms.", "The crystal comes out as a metal with its U, which suits insulators: a U favours moments, and an order of charges or orbitals that would open a gap can be missed."]}, "run_times": {"this_property": ["r²SCAN+U single point with band energies, 62 runs (24 atoms, 288 k-points, spin-polarised): from 62 s (bands at 444 k-points) to 4.2 min (bands at 527 k-points) on 16 vCPUs, summing to 2.6 h.", "BoltzTraP2, band interpolation and Boltzmann transport, 4 runs (24 atoms, 6 bands): from 3 s (123 irreducible k-points) to 26 s (2,662 irreducible k-points) on 4 vCPUs (Intel Xeon), summing to 36 s.", "BoltzTraP2, band interpolation and Boltzmann transport, 2 runs (24 atoms, 6 bands): 2.1 min (7,831 irreducible k-points) and 15 min (16,836 irreducible k-points) on 32 vCPUs (Intel Xeon).", "Together these used 51 vCPU-hours."]}}